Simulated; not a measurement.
{"material": "amorphous SiO₂/largely crystalline HfO₂ with an oxide layer of 50% Sc and 50% Y", "family": "dipole layers between amorphous silica and largely crystalline hafnia", "design": {"dopant": "Y", "codopant": "Sc", "share": 50}, "added_cations_1e14_per_cm2": {"Sc": 3.63, "Y": 3.63}, "method": "Learned potentials made this structure. NEP89 quenched the two films, and PET-MAD relaxed them, and then, with every mass set to 25 u, melted the middle of the stack at 5000 K, held it at 3200 K for 4.5 ps, cooled it to 1400 K in 9 ps and then to 100 K, and relaxed it. r²SCAN at 500 eV (PAW, Γ point, dipole correction) then relaxed it for up to 12 steps, towards 0.12 eV/Å. Atoms tagged 0 stayed where the potentials put them, and those tagged 2 moved as one body. The undoped stacks' and crystalline oxides' values were calculated beforehand in the DFT code, with the same PAW files. A threshold shift is the vacuum step of a blank, which is the same stack with a layer of HfO₂, less this stack's.", "check_against_measurements": "This method missed its check: for six elements, differences between mean shifts were 0.32 V off, where 0.25 was allowed and predicting no change gives 0.44. That supports a large change's direction, and not its size. The other quantities are unchecked. Measured with Sc alone, in other stacks: −0.05 V for a whole film of its oxide, with fixed charge taken out (Adachi et al., ECS Transactions 11(4), 157, 2007). Measured with Y alone, in other stacks: −0.14 V for 0.1 nm of its oxide, and −0.22 V for 0.7 nm (Zheng et al., IEEE Transactions on Electron Devices, 2022).", "limits": "There is no silicon channel, gate metal or fixed charge, and the layer was put at the interface by hand. The potentials have no explicit long-range electrostatics. PET-MAD's energies favour large dipoles more than r²SCAN's do, so it probably exaggerates differences between layers. The slab's free faces can set its gap. The melt's height is fixed by an assumed volume for each oxide, which the added thickness mostly repeats.", "note": "This is one small glass. Its step scatters from glass to glass by 0.6 to 1.2 V, depending on the layer, so only the mean of many is a prediction. A state's shares are as the DFT code divides it among the atoms, and another division would give other shares.", "zero_of_the_shifts": "The blank only adds HfO₂ to HfO₂, which should shift nothing, yet its vacuum step lies 0.26 ± 0.05 V from that of the stack with no layer, for an unknown cause. So the zero of these shifts is unsure by about that much, and those from the blank were mostly more negative than the measured ones.", "threshold_shift_of_all_cells_V": {"mean": -0.287, "standard_error": 0.081, "cells": 128, "mean_from_the_stack_with_no_layer": -0.023}, "r2SCAN": {"vacuum_step_hafnia_less_silica_eV": -0.499, "slab_gap_eV": 3.707, "highest_filled_state_shares": {"Si": 0.0, "O": 0.95, "Hf": 0.05, "Sc": 0.0, "Y": 0.0}, "lowest_empty_state_shares": {"Si": 0.02, "O": 0.28, "Hf": 0.04, "Sc": 0.49, "Y": 0.17}, "threshold_shift_V": -0.874, "largest_force_left_eV_per_angstrom": 0.063, "dopants": {"Sc": {"effective_coordination_number": 4.96, "oxygen_bond_angstrom": 2.075, "share_of_its_oxygens_on_Si": 0.32, "share_of_its_oxygens_on_Hf": 0.74}, "Y": {"effective_coordination_number": 5.16, "oxygen_bond_angstrom": 2.25, "share_of_its_oxygens_on_Si": 0.48, "share_of_its_oxygens_on_Hf": 0.71}}, "Si_O_Si_bridges": 39, "oxygens_on_one_Si": 18, "O_O_bonds": 0}, "structure_from_the_learned_potentials": {"cell_angstrom": [10.5, 10.5, 29.0], "elements": "Si Si Si O Si O Si O O O O Si Si Si Si O O Si O Si Si O O Si O Si O O Si O O Si O Si O Si Si O Si Si Si O O O O O O O O Si O O O O Si O O O O O O O O O O O O O O O O O O Hf Hf O O O O O O O O O Hf O O O O O O O O Hf O O O Hf O Hf O O Hf O Hf Hf Hf O O O Hf O O Hf Hf O O Hf O O Hf Hf O O O Hf Hf O O Hf Hf O Hf O O O O Hf Hf O O Hf O O O Sc O Sc O O O O Sc Y Y Sc Y O O O O O Y O", "tags": "10111100011101110101110110100110100001000111000001010100100100000101011121111211211122212221211122121122112222222211222211212111121121211212122111111111111111111111", "positions_angstrom": [[2.182, 4.744, 10.988], [4.583, 10.281, 6.288], [5.581, 6.104, 11.361], [2.582, 8.532, 13.281], [1.53, 9.664, 13.863], [8.461, 3.878, 10.238], [7.96, 3.932, 8.673], [3.571, 0.845, 5.53], [2.392, 4.998, 7.792], [0.948, 2.971, 13.699], [5.902, 6.78, 9.899], [7.978, 8.149, 16.333], [2.43, 1.911, 6.047], [1.561, 1.85, 14.713], [4.64, 3.085, 10.632], [0.32, 10.06, 12.898], [4.439, 0.126, 7.89], [10.373, 4.193, 13.928], [9.932, 1.533, 7.546], [9.644, 4.778, 10.93], [8.403, 10.041, 10.839], [4.378, 7.138, 11.972], [4.771, 2.489, 9.068], [4.22, 8.371, 13.01], [5.315, 4.518, 11.008], [3.667, 1.329, 8.692], [2.911, 5.831, 9.975], [2.744, 3.464, 5.618], [8.448, 7.494, 6.844], [6.343, 8.075, 16.444], [4.916, 9.742, 12.556], [3.612, 7.319, 6.575], [2.084, 5.327, 12.468], [7.721, 10.218, 6.106], [0.664, 5.128, 5.926], [2.115, 6.365, 8.623], [6.062, 6.389, 8.313], [8.278, 10.48, 12.432], [2.249, 4.91, 6.167], [8.604, 1.15, 8.4], [9.87, 1.815, 5.942], [3.059, 3.35, 10.926], [9.446, 8.816, 10.535], [0.654, 4.398, 10.46], [9.361, 3.34, 5.605], [0.924, 1.578, 5.477], [7.606, 2.42, 8.215], [9.434, 7.773, 8.122], [8.337, 8.736, 5.804], [9.849, 7.509, 9.661], [4.711, 6.505, 7.453], [3.288, 0.547, 10.03], [7.852, 10.403, 7.719], [6.871, 9.772, 10.408], [9.651, 4.77, 6.348], [9.295, 4.494, 7.921], [0.87, 7.033, 9.454], [6.132, 10.405, 5.761], [3.072, 6.178, 5.518], [9.626, 4.594, 12.562], [4.128, 8.732, 5.988], [7.008, 7.414, 7.538], [8.808, 6.131, 6.014], [6.715, 4.896, 8.303], [2.352, 7.602, 7.584], [8.363, 6.609, 15.889], [8.712, 0.802, 5.363], [0.193, 3.619, 17.718], [2.51, 1.845, 7.674], [8.941, 0.806, 9.937], [6.582, 6.102, 12.625], [9.189, 6.278, 10.495], [8.719, 1.589, 23.564], [4.211, 8.442, 16.566], [9.157, 10.311, 19.266], [4.684, 5.021, 19.992], [7.188, 6.752, 19.126], [8.689, 3.34, 21.609], [6.105, 1.779, 16.61], [2.216, 5.054, 19.22], [1.034, 8.575, 23.637], [0.202, 10.305, 17.894], [8.336, 4.485, 17.64], [2.236, 1.633, 18.865], [4.843, 5.077, 22.094], [8.722, 8.581, 23.573], [8.686, 10.328, 21.617], [4.625, 7.057, 17.951], [5.963, 3.33, 21.797], [3.473, 1.582, 23.576], [8.692, 6.839, 21.608], [9.969, 1.6, 19.915], [0.719, 6.834, 21.808], [0.775, 1.732, 17.493], [4.664, 8.657, 20.03], [9.762, 5.058, 19.973], [3.475, 8.572, 23.564], [7.433, 6.83, 23.19], [0.198, 1.262, 15.445], [10.099, 5.085, 22.095], [4.193, 5.044, 14.992], [9.22, 3.878, 15.068], [7.428, 3.335, 23.19], [3.44, 6.811, 21.616], [3.238, 3.463, 19.498], [9.362, 10.498, 14.207], [10.099, 8.58, 22.107], [3.434, 10.334, 21.619], [3.434, 3.322, 21.61], [3.473, 5.068, 23.57], [10.1, 1.583, 22.102], [1.032, 1.583, 23.632], [1.03, 5.083, 23.628], [7.43, 10.332, 23.198], [6.043, 1.389, 18.571], [8.467, 8.699, 17.774], [0.711, 3.333, 21.811], [2.184, 10.328, 23.207], [6.284, 8.578, 23.621], [0.712, 10.33, 21.824], [9.013, 3.328, 19.319], [4.514, 3.226, 15.817], [6.278, 5.081, 23.619], [0.006, 6.856, 17.692], [8.72, 5.089, 23.561], [9.923, 5.274, 16.667], [3.356, 10.141, 19.253], [7.167, 10.395, 19.259], [4.46, 3.389, 17.897], [2.182, 6.825, 23.201], [1.13, 8.574, 17.251], [2.167, 8.445, 19.1], [4.842, 1.582, 22.1], [8.838, 1.733, 17.643], [6.28, 1.588, 23.623], [4.575, 1.439, 19.912], [9.893, 8.64, 20.014], [4.851, 8.576, 22.097], [7.86, 2.721, 16.167], [5.958, 10.332, 21.813], [5.406, 1.843, 11.42], [2.183, 3.329, 23.198], [5.965, 6.827, 21.799], [2.364, 2.473, 15.992], [4.814, 2.18, 14.247], [3.268, 6.706, 19.552], [4.665, 7.85, 14.502], [9.121, 6.883, 19.462], [8.336, 9.117, 15.094], [2.514, 7.404, 16.242], [4.982, 10.002, 17.936], [6.395, 4.248, 15.98], [5.056, 10.412, 10.606], [2.546, 6.226, 14.302], [6.272, 6.084, 14.73], [6.271, 8.484, 18.758], [6.211, 1.027, 13.291], [0.719, 9.129, 15.186], [6.999, 3.04, 19.234], [2.764, 9.841, 17.1], [2.364, 0.568, 14.104], [0.583, 5.363, 14.869], [6.126, 5.023, 18.339], [7.992, 1.495, 14.565]]}, "structure_after_r2SCAN": {"cell_angstrom": [10.5, 10.5, 29.0], "elements": "Si Si Si O Si O Si O O O O Si Si Si Si O O Si O Si Si O O Si O Si O O Si O O Si O Si O Si Si O Si Si Si O O O O O O O O Si O O O O Si O O O O O O O O O O O O O O O O O O Hf Hf O O O O O O O O O Hf O O O O O O O O Hf O O O Hf O Hf O O Hf O Hf Hf Hf O O O Hf O O Hf Hf O O Hf O O Hf Hf O O O Hf Hf O O Hf Hf O Hf O O O O Hf Hf O O Hf O O O Sc O Sc O O O O Sc Y Y Sc Y O O O O O Y O", "tags": "10111100011101110101110110100110100001000111000001010100100100000101011121111211211122212221211122121122112222222211222211212111121121211212122111111111111111111111", "positions_angstrom": [[2.185, 4.697, 10.928], [4.583, 10.281, 6.288], [5.64, 6.062, 11.327], [2.652, 8.496, 13.118], [1.616, 9.634, 13.711], [8.468, 3.85, 10.227], [7.96, 3.932, 8.673], [3.571, 0.845, 5.53], [2.392, 4.998, 7.792], [1.076, 2.904, 13.544], [5.903, 6.786, 9.883], [8.114, 8.068, 16.179], [2.43, 1.911, 6.047], [1.701, 1.796, 14.562], [4.676, 3.054, 10.636], [0.417, 10.081, 12.752], [4.439, 0.126, 7.89], [10.536, 4.145, 13.805], [9.932, 1.533, 7.546], [9.683, 4.741, 10.869], [8.418, 10.002, 10.778], [4.399, 7.023, 11.959], [4.771, 2.489, 9.068], [4.287, 8.335, 12.903], [5.368, 4.484, 10.982], [3.667, 1.329, 8.692], [2.927, 5.813, 9.956], [2.744, 3.464, 5.618], [8.448, 7.494, 6.844], [6.476, 7.968, 16.266], [5.008, 9.683, 12.441], [3.612, 7.319, 6.575], [2.006, 5.27, 12.397], [7.721, 10.218, 6.106], [0.664, 5.128, 5.926], [2.115, 6.365, 8.623], [6.062, 6.389, 8.313], [8.289, 10.397, 12.365], [2.249, 4.91, 6.167], [8.604, 1.15, 8.4], [9.87, 1.815, 5.942], [3.099, 3.329, 10.928], [9.475, 8.789, 10.522], [0.676, 4.349, 10.343], [9.361, 3.34, 5.605], [0.924, 1.578, 5.477], [7.606, 2.42, 8.215], [9.434, 7.773, 8.122], [8.337, 8.736, 5.804], [9.866, 7.492, 9.649], [4.711, 6.505, 7.453], [3.307, 0.546, 10.031], [7.852, 10.403, 7.719], [6.908, 9.734, 10.289], [9.651, 4.77, 6.348], [9.295, 4.494, 7.921], [0.892, 7.04, 9.456], [6.132, 10.405, 5.761], [3.072, 6.178, 5.518], [9.703, 4.554, 12.49], [4.128, 8.732, 5.988], [7.008, 7.414, 7.538], [8.808, 6.131, 6.014], [6.715, 4.896, 8.303], [2.352, 7.602, 7.584], [8.526, 6.548, 15.724], [8.712, 0.802, 5.363], [0.337, 3.522, 17.586], [2.51, 1.845, 7.674], [8.968, 0.793, 9.923], [6.693, 6.107, 12.532], [9.218, 6.24, 10.451], [8.864, 1.477, 23.363], [4.311, 8.361, 16.426], [9.263, 10.206, 19.106], [4.816, 4.906, 19.793], [7.3, 6.659, 18.952], [8.834, 3.227, 21.409], [6.234, 1.692, 16.344], [2.374, 4.937, 18.994], [1.179, 8.463, 23.437], [0.294, 10.213, 17.723], [8.474, 4.406, 17.46], [2.37, 1.525, 18.7], [4.988, 4.965, 21.893], [8.868, 8.469, 23.373], [8.831, 10.216, 21.417], [4.759, 6.941, 17.76], [6.108, 3.218, 21.597], [3.618, 1.469, 23.375], [8.837, 6.727, 21.407], [10.111, 1.496, 19.713], [0.864, 6.721, 21.608], [0.88, 1.628, 17.341], [4.81, 8.562, 19.83], [9.888, 4.956, 19.778], [3.62, 8.46, 23.363], [7.578, 6.718, 22.989], [0.343, 1.199, 15.294], [10.244, 4.973, 21.894], [4.315, 5.035, 14.842], [9.389, 3.807, 14.947], [7.572, 3.222, 22.989], [3.585, 6.698, 21.415], [3.38, 3.344, 19.312], [9.461, 10.474, 14.074], [10.244, 8.468, 21.906], [3.578, 10.222, 21.418], [3.579, 3.209, 21.409], [3.618, 4.956, 23.369], [10.245, 1.47, 21.901], [1.177, 1.471, 23.431], [1.175, 4.971, 23.427], [7.576, 10.22, 22.997], [6.135, 1.303, 18.322], [8.578, 8.592, 17.636], [0.856, 3.22, 21.611], [2.329, 10.216, 23.006], [6.429, 8.466, 23.421], [0.857, 10.218, 21.623], [9.145, 3.225, 19.137], [4.616, 3.205, 15.642], [6.423, 4.969, 23.418], [0.138, 6.775, 17.55], [8.865, 4.977, 23.36], [10.096, 5.18, 16.54], [3.484, 10.061, 19.084], [7.281, 10.335, 19.039], [4.621, 3.231, 17.723], [2.328, 6.712, 23.0], [1.237, 8.496, 17.101], [2.319, 8.345, 18.916], [4.987, 1.47, 21.899], [8.988, 1.669, 17.437], [6.425, 1.475, 23.422], [4.721, 1.329, 19.722], [10.034, 8.538, 19.82], [4.996, 8.464, 21.896], [7.992, 2.697, 16.02], [6.103, 10.219, 21.612], [5.478, 1.803, 11.371], [2.328, 3.216, 22.998], [6.11, 6.715, 21.598], [2.502, 2.431, 15.831], [4.847, 2.191, 14.052], [3.404, 6.592, 19.357], [4.746, 7.855, 14.393], [9.242, 6.788, 19.277], [8.443, 9.111, 14.999], [2.616, 7.334, 16.095], [5.104, 9.911, 17.727], [6.504, 4.208, 15.831], [5.112, 10.416, 10.528], [2.667, 6.206, 14.161], [6.402, 6.068, 14.632], [6.405, 8.4, 18.568], [6.292, 0.978, 13.266], [0.821, 9.061, 15.02], [7.129, 2.924, 18.986], [2.862, 9.779, 16.947], [2.492, 0.506, 13.958], [0.751, 5.288, 14.771], [6.261, 4.938, 18.158], [8.136, 1.497, 14.391]]}, "run_times": ["melt and quench of 2 cells with the learned potential PET-MAD, 64 runs (164 atoms): 2,066 to 5,312 s each on 4 vCPUs (AMD EPYC, Intel Xeon).", "r²SCAN relaxation, 128 runs (164 atoms): 88 to 698 s each on 16 vCPUs (AMD EPYC, Intel Xeon).", "HSE06 single point, 4 runs (164 atoms): 453 to 908 s each on 16 vCPUs (AMD EPYC, Intel Xeon)."]}